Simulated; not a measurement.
{"formula": "K4BaPu3O12", "space_group": "Im-3m", "property": "relaxed structure and formation energy", "method": {"name": "r²SCAN", "program": "dft", "known_error": "On compounds of Pa to Cm in our tests, with or without rVV10, it missed over 50 measured formation enthalpies by 0.07 to 0.08 eV per atom and 147 volumes by 2.2% on average."}, "notes": ["A learned potential took the relaxation's first steps, and DFT finished it. No distortion of lower symmetry was looked for, except any that an order of spins or orbitals brings, so the crystal may be unstable against one.", "The values with spin–orbit coupling rest on a further run, with no atom moved and the spins started along c. All the others leave it out. With Pa to Cm we haven't tested the coupling's effect on the formation energy against measurement, and it can differ much between functionals and between programs.", "The hull is built from a list of measured and predicted phases of these elements, in the same method. Most of those were relaxed by a learned potential and then loosely by DFT, which in a few left the potential's cell as it was.", "In our tests the cohesive energies of Th to Cm missed by up to 1 eV per atom.", "The density takes Pu's mass number as 244.", "A label such as O1 counts that element's sites, in the structure's order.", "The formation energy is relative to bcc K, bcc Ba, distorted δ-Pu (not its usual form, antiferromagnetic in r²SCAN, unlike the real metal) and O₂ molecules.", "Our list of phases has no other structure of this formula, so none was compared.", "A partly filled 5f shell has several states in r²SCAN, and a calculation can end in one that is up to 0.1 eV per atom above the lowest, with another gap and another ranking of the magnetic orders.", "The moments on plutonium are the spins alone, without the orbital moment, which opposes the spin and is usually as large or larger. The real moments on plutonium, and their order, may be quite different, or they may vanish.", "Plutonium has no stable isotope, so this crystal is radioactive.", "Its two gaps alone don't show whether spin–orbit coupling has inverted the bands.", "With spin–orbit coupling a gap in r²SCAN is usually too narrow, unless the bands are inverted, so it needn't be nearer the real one than the gap without.", "r²SCAN can choose the wrong magnetic order, or give one to a crystal that really has none."], "structure": {"cell": {"a": 8.734}, "sites": [["K", "8c", 0.25, 0.25, 0.25], ["Ba", "2a", 0, 0, 0], ["Pu", "6b", 0, 0.5, 0.5], ["O", "12d", 0.25, 0, 0.5], ["O", "12e", 0.2859, 0, 0]], "relaxed_in": "r²SCAN", "before_relaxation": {"source": "a calculated one from the Alexandria database", "space_group": "Im-3m", "cell": {"a": 8.831}, "sites": [["K", "8c", 0.25, 0.25, 0.25], ["Ba", "2a", 0, 0, 0], ["Pu", "6b", 0, 0.5, 0.5], ["O", "12d", 0.25, 0, 0.5], ["O", "12e", 0.2853, 0, 0]]}}, "values": {"formation_energy_eV_per_atom": -2.601, "energy_above_hull_meV_per_atom": 39, "cohesive_energy_eV_per_atom": 5.06, "band_gap_eV": 0.42, "gap_is_direct": false, "least_direct_gap_eV": 0.58, "density_g_per_cm3": 6.07, "volume_Å3_per_atom": 16.65, "magnetic_order": "ferromagnetic", "kind_of_order_is_decided_in_this_method": true, "net_moment_μB_per_formula_unit": 6.0, "formation_energy_with_spin_orbit_eV_per_atom": -2.669, "band_gap_with_spin_orbit_eV": 0.17, "dimensions_of_bonding": 3, "is_polar": false, "nearest_neighbours_Å": {"Pu–O": 1.87, "Ba–O": 2.5, "K–O": 3.09}, "neighbours": {"K": "12 O (6 at 3.09 and 6 at 3.10 Å) [KO₁₂ cuboctahedron]", "Ba": "6 O at 2.50 Å [BaO₆ octahedron]", "Pu": "6 O (2 at 1.87 and 4 at 2.18 Å, the nearest two 180° apart) [PuO₆ octahedron, uneven bonds]", "O1": "2 Pu at 2.18 Å (180° apart) and 4 K at 3.09 Å", "O2": "1 Pu at 1.87 Å, 1 Ba at 2.50 Å and 4 K at 3.10 Å"}, "shortest_distances_of_other_pairs_Å": {"K–Ba": 3.78, "K–Pu": 3.78}, "lowest_mixture_of_other_formulas": [{"formula": "K2PuO4", "space_group": "I4/mmm", "share_of_atoms": 0.7, "formation_energy_eV_per_atom": -2.475, "structure_is_from": "the Materials Project"}, {"formula": "BaPuO4", "space_group": "Pbcm", "share_of_atoms": 0.3, "formation_energy_eV_per_atom": -3.025, "structure_is_by_analogy": true}], "energy_above_that_mixture_meV_per_atom": 39}, "notes_on_the_results": {"notes": ["Through its 6 O, Ba shares corners with 6 Pu. Through its 6 O, Pu shares corners with 2 Ba and 4 Pu (Pu–O–Pu 180°). That count leaves out K.", "The band gap is indirect, from P to N. Both edges of the gap belong to the majority spin. The least direct gap within one spin lies at a point near k = (0.5, 0.5, 0.29). r²SCAN puts the filled 5f levels of plutonium too high and the empty ones too low, so the real gap may be much wider than r²SCAN's, as it was by 1.5 to 2 eV in our tests of three dioxides. Here k is in the reciprocal axes of the conventional cell."]}, "run_times": {"relaxation_and_ground_state": ["The learned potential PET-OMat, first guess at the structure, which DFT may not use (20 atoms): 9 s on 4 vCPUs (AMD EPYC).", "r²SCAN single point, 7 runs: from 21 s (20 atoms, 32 k-points, light settings) to 73 s (40 atoms, 16 k-points, spin-polarised, light settings) on 4 vCPUs (Intel Xeon), summing to 5.3 min.", "r²SCAN single point, 12 runs (spin-polarised): from 13 s (20 atoms, 32 k-points, light settings) to 3.8 min (80 atoms, 64 k-points) on 16 vCPUs, summing to 15 min.", "r²SCAN relaxation (20 atoms, 4×4×4 k-mesh, spin-polarised, 5 steps): 42 s on 16 vCPUs (Intel Xeon).", "r²SCAN single point with band energies, 2 runs (20 atoms, 256 k-points, spin-polarised): 40 s (bands at 40 k-points) and 42 s (bands at 32 k-points) on 16 vCPUs (Intel Xeon).", "r²SCAN single point with band energies (20 atoms, 32 k-points, bands at 13 k-points, spin-polarised): 48 s on 4 vCPUs (Intel Xeon).", "r²SCAN+SOC single point with band energies, 2 runs (20 atoms, 32 k-points): 78 s (bands at 13 k-points) and 7.3 min (with a search for the band edges over many further k-points) on 16 vCPUs.", "Together these used 7.2 vCPU-hours."]}}